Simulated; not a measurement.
{"formula": "AgCuCrF6", "space_group": "C2/c", "property": "surface energy and band edges", "of": {"face": "(1 1 -1)", "termination": "half a plane of Ag, with F at 0.12 Å and Cu at 0.34 Å beneath it as cut"}, "method": {"name": "r²SCAN+U (U = 1 eV on Cr) on a slab, with HSE06 for the band edges that are marked so", "program": "dft", "known_error": "Magnets with a gap are untested, and on ten faces of other crystals ionisation energies were on average 0.8 eV too low in r²SCAN and 0.4 eV off in HSE06, and up to 1.7 and 1.1 too low. No slab in those tests had a U."}, "notes": ["The slab was started in the crystal's magnetic order, and no other was tried at the face.", "The band edges are the crystal's own, and leave out the face's states in the gap.", "The moments are sizes, for each element's outermost atoms, however deep those lie. Each is within a sphere whose radius is about 0.4 of its atom's shortest bond, so a change in that bond at the face changes the value by that alone.", "The cut leaves half of one plane on each side, and a face that ends in a whole plane can have very different values.", "The cut breaks 8.6 Ag–F (2.35 to 2.51 Å) and 6.9 Cu–F (1.94 to 2.25 Å) bonds per nm², for the two new faces together.", "With a U, the d or f electrons at a face may have several states, and no other was sought.", "The slab is bare and stoichiometric. A learned potential (PET-OMat) chose its cut and starting positions, from which r²SCAN+U relaxed it, with its middle held. A reconstruction may have been missed.", "The remaining notes are on the crystal's structure and ground state.", "r²SCAN+U can choose the wrong magnetic order, or give one to a crystal that really has none."], "caution": "Some of these results are doubtful; see the notes after them.", "values": {"surface_energy_J_per_m2": 0.55, "ionisation_energy_eV": 6.16, "electron_affinity_eV": 5.3, "ionisation_energy_hse06_eV": 6.6, "electron_affinity_hse06_eV": 3.37, "gap_at_face_eV": 0.27, "empty_surface_states_below_conduction_bottom_eV": 0.59, "tensile_surface_stress_averaged_over_directions_N_per_m": 0.0, "outer_atoms_move_out_from_slab_middle_A": {"Ag": -0.23}, "moment_within_spheres_of_topmost_atoms_μB": {"Cu": 0.62, "Cr": 2.38}, "their_moment_within_spheres_in_the_crystal_μB": {"Cu": 0.75, "Cr": 2.38}}, "structure": {"cell": {"a": 5.418, "b": 8.833, "c": 10.276, "beta": 91.46}, "sites": [["Ag", "4a", 0, 0, 0], ["Cu", "4e", 0, 0.3308, 0.25], ["Cr", "4e", 0, 0.6667, 0.25], ["F", "8f", 0.1281, 0.4981, 0.3534], ["F", "8f", 0.1485, 0.1889, 0.8613], ["F", "8f", 0.1936, 0.1778, 0.342]], "relaxed_in": "r²SCAN+U (U = 1 eV on Cr)", "starting_structure": "a calculated one from the Alexandria database", "slab": {"atoms": 180, "thickness_A": 21.2, "surface_cell": {"a": 10.36, "b": 11.49, "gamma": 103.6}}}, "ground_state": {"method": "r²SCAN+U", "program": "dft", "energy_above_hull_meV_per_atom": 34, "magnetic_order": "antiferromagnetic"}, "notes_on_the_results": {"notes": ["Relaxing moves Ag atoms by up to 1.2 Å, so the values are of a face that has rearranged, and may no longer end as it was cut.", "HSE06 changes the step in potential across the face by 0.6 eV, far more than usual, so its band edges are less sure.", "Another cut of this face, which the learned potential puts about as low or lower, wasn't calculated to the end or failed a check.", "The remaining notes are on the crystal's structure and ground state.", "The crystal's relaxation began in space group P-31c with 18 atoms in the primitive cell, and didn't keep that symmetry.", "The crystal has moments on Cu, which has no U, and in our tests on such compounds the gap in r²SCAN+U was typically a third of HSE06's."]}, "run_times": {"this_property": ["The learned potential PET-OMat, first guess at the structure, which DFT may not use (36 atoms): 10 s on 4 vCPUs (AMD EPYC).", "The learned potential PET-OMat, screening and relaxations of candidate slabs, 6 runs: from 8 s (at most 96 atoms) to 14 min (at most 191 atoms, 10 faces) on 16 vCPUs, summing to 24 min.", "r²SCAN+U relaxation in a fixed cell, 6 runs (spin-polarised, cell with vacuum): from 3.5 min (72 atoms, 15 k-points, 11 steps) to 15 min (180 atoms, 9 k-points, 6 steps) on 16 vCPUs (AMD EPYC), summing to 48 min.", "r²SCAN+U relaxation in a fixed cell, 2 runs (180 atoms, 16 k-points, spin-polarised, cell with vacuum): 16 min (8 steps) and 19 min (5 steps) on 32 vCPUs.", "r²SCAN+U single point, 11 runs (spin-polarised): from 49 s (36 atoms, 72 k-points) to 9.8 min (108 atoms, 30 k-points, cell with vacuum) on 16 vCPUs (AMD EPYC), summing to 36 min.", "r²SCAN+U single point, 2 runs (180 atoms, spin-polarised, cell with vacuum): 13 min (30 k-points) and 14 min (36 k-points) on 32 vCPUs (AMD EPYC).", "r²SCAN+U single point with band energies, 2 runs (180 atoms, bands at 14 k-points, spin-polarised, cell with vacuum): 15 min (30 k-points) and 19 min (36 k-points) on 32 vCPUs (AMD EPYC).", "r²SCAN+U single point with band energies, 2 runs (36 atoms, bands at 1 k-point, spin-polarised): 18 s (16 k-points) and 29 s (54 k-points) on 16 vCPUs (AMD EPYC).", "HSE06 single point with band energies (36 atoms, 16 k-points, bands at 1 k-point, spin-polarised): 78 s on 32 vCPUs (AMD EPYC).", "HSE06 single point, 2 runs (108 atoms, 4 k-points, spin-polarised, cell with vacuum): 15 to 17 min each on 16 vCPUs (AMD EPYC).", "Together these used 90 vCPU-hours.", "These runs were for 4 cuts of its faces together."]}}